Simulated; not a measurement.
{"formula": "CuPdTeO6", "space_group": "C2/c", "property": "electric field gradients and quadrupole couplings", "method": {"name": "r²SCAN+U (U = 3 eV on Cu)", "program": "dft", "known_error": "In our tests on 74 crystals, none a known magnet or with a U, 83 quadrupole couplings lay typically 10% from the measured ones, but small ones can be far off, and in four salts with nearly degenerate d orbitals Fe's Mössbauer splittings were mostly 1.6 to 3 times too large."}, "notes": ["The gradients are for atoms at rest. Vzz is the tensor's principal value of largest size. A coupling is the size of eQVzz/h, for the isotope's tabulated quadrupole moment Q (Stone, IAEA, INDC(NDS)-0833, 2021). A site's number counts its element's sites in the structure's order.", "Spin–orbit coupling is left out, which can move the gradients at and beside Te. In our tests it moved some heavy elements' by next to nothing, and Bi's in Bi₂Se₃ by over half.", "The gradients are those of the magnetic state, whose order, uneven filling of the orbitals or slight distortion can give a site a gradient or an asymmetry that the structure's symmetry forbids. Where it makes a site's atoms differ, the largest is given. An NQR line leaves out the hyperfine field of that order, which would split it.", "The remaining notes are on the crystal's structure and ground state.", "In our tests on ten oxides and oxychlorides of divalent Cu, the gap in r²SCAN with a U missed measured ones by 0.4 eV on average, and was from 1.0 too narrow to 0.4 too wide.", "r²SCAN+U can choose the wrong magnetic order, or give one to a crystal that really has none.", "Where Cu is beyond divalent, the gap and the moments can be false: r²SCAN with a U gave both to LaCuO₃, whose films are paramagnetic metals (Wang et al., arXiv:2504.07369, 2025).", "With a U, an order of the d orbitals can distort a crystal far more than it really does."], "caution": "Some of these results are doubtful; see the notes after them.", "structure": {"cell": {"a": 5.016, "b": 8.946, "c": 8.957, "beta": 94.58}, "sites": [["Cu", "4a", 0, 0, 0], ["Pd", "4e", 0, 0.3392, 0.25], ["Te", "4e", 0, 0.6725, 0.25], ["O", "8f", 0.1631, 0.491, 0.8706], ["O", "8f", 0.1826, 0.1731, 0.8698], ["O", "8f", 0.1939, 0.1793, 0.3663]], "relaxed_in": "r²SCAN+U (U = 3 eV on Cu)", "starting_structure": "a calculated one from the Alexandria database"}, "values": {"sites": {"Cu": {"Vzz_1e21_V_per_m2": 23.9, "asymmetry": 0.39, "Vzz_axis": "towards a neighbouring O", "isotope": "63Cu", "quadrupole_coupling_size_MHz": 127, "highest_NQR_line_MHz": 65.2}, "Pd": {"Vzz_1e21_V_per_m2": null}, "Te": {"Vzz_1e21_V_per_m2": -6.49, "asymmetry": 0.94}, "O1": {"Vzz_1e21_V_per_m2": -15.0, "asymmetry": 0.17, "isotope": "17O", "quadrupole_coupling_size_MHz": 9.31, "highest_NQR_line_MHz": 2.78}, "O2": {"Vzz_1e21_V_per_m2": -15.3, "asymmetry": 0.19, "isotope": "17O", "quadrupole_coupling_size_MHz": 9.47, "highest_NQR_line_MHz": 2.82}, "O3": {"Vzz_1e21_V_per_m2": -15.7, "asymmetry": 0.29, "isotope": "17O", "quadrupole_coupling_size_MHz": 9.7, "highest_NQR_line_MHz": 2.86}}}, "ground_state": {"method": "r²SCAN+U", "program": "dft", "energy_above_hull_meV_per_atom": 15, "magnetic_order": "antiferromagnetic"}, "notes_on_the_results": {"notes": ["In 10²¹ V/m², Vzz comes out as −2.83 (asymmetry 0.03) at Pd. That isn't given as a value, since it's what is left of large parts that cancel, on which our codes have disagreed.", "By Löwdin's projections, Cu's d orbitals hold 9.19 electrons, and dxy + dx²−y² − (dxz + dyz)/2 − dz² is +0.72, with z along the axis of Vzz. These counts move charge from anions to cations, so they compare only between sites with like neighbours, and to about 0.03 electron. A positive imbalance makes Vzz more positive, but uneven p orbitals, which aren't counted, often outweigh it.", "Where the asymmetry is near 1, Vzz's sign and axis say little.", "The remaining notes are on the crystal's structure and ground state.", "The crystal's relaxation began in space group P-31c with 18 atoms in the primitive cell, and didn't keep that symmetry.", "The electrons with a U may settle in several states, and this is the lowest that a search found in this cell."]}, "run_times": {"this_property": ["r²SCAN+U single point with electric field gradients (36 atoms, 120 k-points, spin-polarised): 63 s on 16 vCPUs (AMD EPYC).", "r²SCAN+U single point (36 atoms, 120 k-points, spin-polarised): 65 s on 16 vCPUs (AMD EPYC).", "Together these used 34 vCPU-minutes."]}}